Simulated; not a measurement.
{"formula": "Ba2InO3F", "space_group": "P4/nmm", "property": "point defect", "of": {"defect": "Ba vacancy", "site": ["Ba", "2c", 0.25, 0.25, 0.3801]}, "method": {"name": "DD-RSH-CAM supercell at one k-point, with the atoms held where r²SCAN left them after a search in PBEsol, and corrected for its size", "program": "VASP 6.6.1, with our DFT code for the band gap and the permittivities, and pydefect 0.10.1 for the correction"}, "notes": ["At a charge of 0 or above, the vacancy's holes can bond the anions around it in many ways. So further starting structures brought those anions together, or moved one towards the empty site. The most promising new structures, if any, were also relaxed in r²SCAN, and count where it finds them clearly lower. A still lower one isn't ruled out.", "Only the nearest neighbours are listed, so longer bonds may be left out.", "In our tests on nine oxides of Zn, Cd or main-group metals, DD-RSH-CAM's gap was always wider than the measured one, by 0.7 eV on average. So this gap may be too wide, and levels may lie nearer one edge or both than is given.", "The remaining notes are on the crystal's structure and ground state.", "The gap in r²SCAN is typically 20 to 30% too narrow, by our tests."], "caution": "Some of these results are doubtful; see the notes after them.", "values": {"host_band_gap_eV": 5.1, "stable_charges": [2, -1, -2], "further_charges_may_be_stable": true, "transition_levels": [{"charges": "+2/-1", "above_valence_band_eV": 0.89, "below_conduction_band_eV": 4.21}, {"charges": "-1/-2", "above_valence_band_eV": 1.48, "below_conduction_band_eV": 3.62}]}, "structure": {"origin_choice": 2, "cell": {"a": 4.178, "c": 13.923}, "sites": [["Ba", "2c", 0.25, 0.25, 0.1021], ["Ba", "2c", 0.25, 0.25, 0.3801], ["In", "2c", 0.25, 0.25, 0.7663], ["O", "2c", 0.25, 0.25, 0.9179], ["O", "4f", 0.75, 0.25, 0.2591], ["F", "2c", 0.25, 0.25, 0.5743]], "relaxed_in": "r²SCAN", "starting_structure": "a calculated one from the Materials Project"}, "ground_state": {"method": "r²SCAN", "program": "our DFT code", "energy_above_hull_meV_per_atom": 0, "magnetic_order": "none"}, "notes_on_the_results": {"notes": ["Charges from +2 to −2 were calculated, in a supercell of 112 atoms whose images lie 11.8 Å apart. There, at one mean-value k-point, away from Γ, VASP relaxed 27 defect structures with PBEsol, and then, with r²SCAN, the best at each charge that the defect held. A relaxation stops, often at its first step in the second functional, once it is predicted to gain under 4 meV more in the first or 8 meV in the second, and that gain is counted. One that runs out of steps may have up to 50 meV left. The size correction (after Kumagai and Oba) uses a static permittivity of 15 to 23 by axis. Of two sites it is on the one that is lowest at a charge of −2, by 0.00 eV in PBEsol. Its other charges were started only there, and on another site its levels may differ.", "VASP then ran DD-RSH-CAM on six of the defect's structures and on the perfect cell, with the atoms held. Those are the states that were stable in r²SCAN or might become so, and the hybrid hasn't tested any other charge. The valence-band top is the perfect cell's highest level, moved by r²SCAN's step from its k-point to the true top, and the gap of 5.1 eV is DD-RSH-CAM's by our DFT code. DD-RSH-CAM's share of exact exchange falls from 100% at short range to 28% at long range, which is the inverse of the crystal's electronic permittivity, and is half way between at 0.4 Å.", "As the Fermi level rises through the gap, the defect's charge goes from +2 to −1, then −2. (+2/−1) lies 0.89 eV above the valence-band top and 4.21 eV below the conduction-band bottom. It takes more than one electron at once (negative U), and there the charge +1 lies 2.06 eV higher and 0 lies 0.08 eV higher. (−1/−2) lies 1.48 eV above the valence-band top and 3.62 eV below the conduction-band bottom.", "Counting from the valence-band top, the study from r²SCAN's energies, in HSE06's gap of 3.6 eV, has (0/−1) not settled; (−1/−2) at 0.77 eV. That puts (−1/−2) 2.85 eV below HSE06's conduction-band bottom. That study's energy at a charge of −1 isn't plain r²SCAN's, whose self-interaction tends to spread a carrier. The trapped hole's energy is taken from its orbital, as calculated in the same structure without that carrier.", "At a charge of −2, its 4 nearest O (at first 2.68 Å away) move about 0.25 Å outwards, and its 5 nearest F (at first 2.70 to 3.02 Å away) move about 0.25 Å outwards. At a charge of −1, with one unpaired electron and 86% of the atoms' spin on one O, its 4 nearest O (at first 2.68 Å away) move by up to 0.2 Å outwards, and its 5 nearest F (at first 2.70 to 3.02 Å away) move about 0.25 Å outwards. At a charge of +2, one O atom nearby moves 2.1 Å, into the empty site, and then has 2 O at 1.46 Å.", "At a charge of +2, DD-RSH-CAM leaves a force of 1.7 eV/Å, net of any in the perfect cell, on an atom, so that state might gain up to some tenths of an eV by relaxing. With self-interaction taken out, the study in r²SCAN traps a hole 0.77 eV from the valence-band top, at a charge of −1. Methods can differ by half an eV or more on such a carrier, even on one structure."], "on_the_method": {"known_error": "This sort of defect wasn't checked systematically, but donors' levels deeper than 0.1 eV were 0.4 eV from measured ones on average, and anion vacancies' 0.2 eV."}}, "run_times": {"this_property": ["Our DFT code, r²SCAN DFPT permittivity and Born charges with their ground state (14 atoms, 36 k-points, further k-points of its own for the field's response): 9 s on 16 vCPUs (AMD EPYC).", "Our DFT code, RPA@r²SCAN dielectric matrix at one q-point with its ground state (14 atoms, 4 k-points, 1,014 empty bands, 150 eV screening cutoff): 24 s on 16 vCPUs (AMD EPYC).", "Our DFT code, DD-RSH-CAM single point (14 atoms, 36 k-points): 41 s on 16 vCPUs (AMD EPYC).", "Our DFT code, DD-RSH-CAM's screened stand-in single point with band energies (14 atoms, 36 k-points, bands at 1 k-point): 51 s on 16 vCPUs (AMD EPYC).", "Our DFT code, r²SCAN single point (14 atoms, 36 k-points): 6 s on 4 vCPUs (AMD EPYC).", "Our DFT code, HSE06 single point with band energies (14 atoms, 36 k-points, bands at 1 k-point): 43 s on 16 vCPUs (AMD EPYC).", "Our DFT code, r²SCAN single point with band energies (14 atoms, 147 k-points, bands at 4 k-points): 11 s on 4 vCPUs (AMD EPYC).", "Our DFT code, r²SCAN DFPT Γ-point phonons, permittivity and Born charges with their ground state (14 atoms, 36 k-points, further k-points of its own for the field's response): 23 s on 16 vCPUs (AMD EPYC).", "pydefect, finite-size charge corrections, 33 runs: 2 to 3 s each on 4 vCPUs, summing to 83 s.", "Its runs, timed or not, include those on the perfect crystal, and the semilocal search for the defect's structures."]}}